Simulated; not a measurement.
{"formula": "C15H9ClO2", "space_group": "P-1", "property": "relaxed structure and formation energy", "method": {"name": "r²SCAN+rVV10", "program": "dft", "known_error": "On molecular and organic crystals with hydrogen in our tests, none with a Hubbard U, it put 14 formation energies 0.1 eV per atom below their measured enthalpies, and made volumes 5% too small, on average. Its competing phases and elements may have used any of our builds. Put on one zero, their energies agreed within 0.13 meV per atom in nine of ten, but about one magnetic run in fifty ended in another state."}, "notes": ["The hull is built from a list of measured and predicted phases of these elements, in the same method. Most of those were relaxed by a learned potential and then loosely by DFT, which in a few left the potential's cell as it was.", "The formation energy leaves out zero-point energy, which matters with so much hydrogen.", "The cohesive energy is relative to free atoms, and not to free molecules.", "An organic compound can lie far above the hull and still keep, since its bonds change only over high barriers.", "The groups are judged by their atoms' distances, and leave out bonds to metals.", "A label such as C1 counts that element's sites, in the structure's order.", "The formation energy is relative to graphite, H₂ molecules, O₂ molecules and Cl₂ molecules.", "Our list of phases has no other structure of this formula, so none was compared.", "In a crystal of molecules, the gap in r²SCAN+rVV10 was typically 35 to 45% narrower than by G₀W₀ in our tests."], "values": {"formation_energy_eV_per_atom": -0.127, "energy_above_hull_meV_per_atom": 222, "cohesive_energy_eV_per_atom": 5.45, "band_gap_eV": 2.59, "gap_is_direct": false, "least_direct_gap_eV": 2.63, "density_g_per_cm3": 1.53, "volume_Å3_per_atom": 10.31, "magnetic_order": "none", "covalent_groups_of_non_metals_per_formula_unit": {"C15H9ClO2": 1}, "dimensions_of_bonding": 0, "is_polar": false, "nearest_neighbours_Å": {"C–H": 1.08, "C–O": 1.21, "C–C": 1.35, "C–Cl": 1.74}, "neighbours": {"C1, C2, C3, C5, C6, C7, C12, C14 and C15": "1 H at 1.08 Å and 2 C at 1.35 to 1.42 Å (C–C–C 119 to 121°)", "C4, C9 and C10": "3 C at 1.40 to 1.46 Å", "C8": "2 C at 1.35 and 1.46 Å and 1 O at 1.37 Å", "C11": "2 C at 1.39 Å (121° apart) and 1 Cl at 1.74 Å", "C13": "2 O at 1.21 and 1.38 Å and 1 C at 1.45 Å", "H1, H2, H3, H4, H5, H6, H7, H8 and H9": "1 C at 1.08 Å", "O1": "2 C at 1.37 and 1.38 Å (123° apart)", "O2": "1 C at 1.21 Å", "Cl": "1 C at 1.74 Å"}, "lowest_mixture_of_other_formulas": [{"formula": "C", "share_of_atoms": 0.518}, {"formula": "(H3O)Cl·2H2O", "space_group": "Cc", "share_of_atoms": 0.204, "formation_energy_eV_per_atom": -1.036, "structure_is_from": "the Materials Project"}, {"formula": "CH4", "space_group": "I-43m", "share_of_atoms": 0.185, "formation_energy_eV_per_atom": -0.258, "structure_is_from": "the Materials Project"}, {"formula": "(H3O)Cl", "space_group": "R3m", "share_of_atoms": 0.093, "formation_energy_eV_per_atom": -0.969, "structure_is_from": "the Materials Project"}], "energy_above_that_mixture_meV_per_atom": 222}, "structure": {"cell": {"a": 6.753, "b": 7.117, "c": 13.038, "alpha": 98.01, "beta": 104.71, "gamma": 108.8}, "sites": [["C", "2i", 0.2125, 0.3034, 0.216], ["C", "2i", 0.2186, 0.2037, 0.119], ["C", "2i", 0.2319, 0.501, 0.6273], ["C", "2i", 0.2319, 0.2159, 0.3065], ["C", "2i", 0.2311, 0.3153, 0.4089], ["C", "2i", 0.233, 0.5817, 0.7302], ["C", "2i", 0.246, 0.0157, 0.1093], ["C", "2i", 0.2455, 0.2244, 0.4934], ["C", "2i", 0.2516, 0.3108, 0.6028], ["C", "2i", 0.2547, 0.0248, 0.2956], ["C", "2i", 0.2548, 0.4725, 0.8101], ["C", "2i", 0.2629, 0.9261, 0.197], ["C", "2i", 0.2627, 0.9276, 0.3866], ["C", "2i", 0.2757, 0.2054, 0.6852], ["C", "2i", 0.2775, 0.2854, 0.7889], ["H", "2i", 0.1959, 0.4509, 0.2252], ["H", "2i", 0.2041, 0.2721, 0.0496], ["H", "2i", 0.2154, 0.5878, 0.5657], ["H", "2i", 0.217, 0.7281, 0.749], ["H", "2i", 0.2244, 0.466, 0.4185], ["H", "2i", 0.2519, 0.9404, 0.0327], ["H", "2i", 0.2811, 0.7795, 0.191], ["H", "2i", 0.2924, 0.0591, 0.6676], ["H", "2i", 0.2946, 0.2027, 0.8524], ["O", "2i", 0.255, 0.0337, 0.4814], ["O", "2i", 0.2735, 0.7609, 0.3868], ["Cl", "2i", 0.2531, 0.5734, 0.939]], "relaxed_in": "r²SCAN+rVV10", "before_relaxation": {"source": "a measured one from the Crystallography Open Database", "space_group": "P-1", "cell": {"a": 7.062, "b": 7.226, "c": 13.095, "alpha": 96.21, "beta": 104.61, "gamma": 109.7}, "sites": [["C", "2i", 0.2155, 0.294, 0.2167], ["C", "2i", 0.2199, 0.1927, 0.1226], ["C", "2i", 0.2322, 0.5008, 0.6265], ["C", "2i", 0.2331, 0.212, 0.3099], ["C", "2i", 0.2334, 0.3131, 0.4108], ["C", "2i", 0.234, 0.5805, 0.7279], ["C", "2i", 0.2434, 0.0066, 0.1177], ["C", "2i", 0.2448, 0.2273, 0.4969], ["C", "2i", 0.251, 0.3128, 0.6056], ["C", "2i", 0.2537, 0.0236, 0.3039], ["C", "2i", 0.2553, 0.4742, 0.8098], ["C", "2i", 0.2597, 0.9229, 0.2081], ["C", "2i", 0.2626, 0.9314, 0.3985], ["C", "2i", 0.2741, 0.2105, 0.6902], ["C", "2i", 0.2764, 0.2903, 0.7921], ["H", "2i", 0.2004, 0.4201, 0.2188], ["H", "2i", 0.2069, 0.2493, 0.0602], ["H", "2i", 0.2182, 0.5731, 0.5705], ["H", "2i", 0.2207, 0.7066, 0.7414], ["H", "2i", 0.2255, 0.4423, 0.4166], ["H", "2i", 0.248, 0.9387, 0.0526], ["H", "2i", 0.2751, 0.797, 0.2051], ["H", "2i", 0.2883, 0.0847, 0.6776], ["H", "2i", 0.2922, 0.2199, 0.8489], ["O", "2i", 0.2524, 0.0363, 0.4901], ["O", "2i", 0.2762, 0.7692, 0.4032], ["Cl", "2i", 0.2542, 0.5749, 0.9371]]}}, "measured": ["Measured at 173 K: a = 7.062 Å, b = 7.226 Å, c = 13.095 Å, α = 96.21°, β = 104.61° and γ = 109.70° (Saeed and Bolte, Acta Crystallographica E, 2007; COD 2212994). The relaxed volume is 6.4% smaller. In the measured cell, the relaxed fractional coordinates put every atom but H within 0.22 Å of its measured place, and every H within 0.27 Å. A measured place of H is often rough, above all where it was found with X-rays, which hardly see H and put it too near the atom that it is bonded to."], "notes_on_the_results": {"notes": ["DFT reaches this structure both by itself and after a learned potential has taken the relaxation's first steps. No distortion of lower symmetry was looked for, except any that an order of spins or orbitals brings, so the crystal may be unstable against one.", "Its volume ends 6% smaller than in the measured structure from which it began. The calculation leaves out thermal and zero-point expansion.", "The strongest bonds, judged by their lengths, form separate C₁₅H₉O₂Cl groups, and the shortest contact between those is H–O at 2.13 Å. Between atoms other than H it is O–O at 2.96 Å.", "No moments survive from a start with parallel spins.", "The band gap is indirect, from a point near k = (0.31, 0.34, −0.5) to the zone-boundary point k = (0, 0.5, 0). The least direct gap lies at a point near k = (0.19, 0.34, −0.22). Here k is in the reciprocal axes of the conventional cell."]}, "run_times": {"relaxation_and_ground_state": ["The learned potential PET-MAD, first guess at the structure, which DFT may not use (54 atoms): 31 s on 4 vCPUs (AMD EPYC).", "r²SCAN+rVV10 single point, 2 runs (54 atoms, 18 k-points, spin-polarised): 13 to 14 s each on 16 vCPUs (AMD EPYC).", "r²SCAN+rVV10 relaxation, 5 runs (54 atoms): from 12 s (18 k-points, 2 steps) to 37 s (18 k-points, 15 steps) on 16 vCPUs (AMD EPYC), summing to 2.0 min.", "r²SCAN+rVV10 single point with band energies, 3 runs (54 atoms, 18 k-points): from 13 s (bands at 30 k-points) to 19 s (bands at 52 k-points) on 16 vCPUs, summing to 51 s.", "Together these used 55 vCPU-minutes."]}}